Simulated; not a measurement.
{"formula": "HfZr4Zn5", "space_group": "P4/mmm", "property": "surface energy and work function", "of": {"face": "(1 0 0)", "terminations": ["HfZr4, with 5 Zn at 1.65 Å beneath it as cut", "5 Zn, with HfZr4 at 1.65 Å beneath it as cut"]}, "method": {"name": "r²SCAN on a slab", "program": "dft", "known_error": "In our r²SCAN tests, work functions were 0.2 eV too low on average and up to 0.7 (37 faces of 16 crystals), and five elements' mean surface energies within 21% of measurement; compounds' are untested."}, "notes": ["The surface stress is rough: in our test on one face of a metal, it went from 0.8 to 1.9 N/m with the mesh and the thickness.", "The slab's two sides differ, so its energy and stress are their means, and any pair of numbers is in the order of the terminations.", "The slab is bare and stoichiometric. A learned potential (PET-OMat) chose its cut and starting positions, from which r²SCAN relaxed it, with its middle held. A reconstruction may have been missed, and no other thickness was tried.", "The values leave out spin–orbit coupling."], "values": {"mean_surface_energy_J_per_m2": 2.07, "work_function_eV": [4.05, 4.25], "mean_tensile_surface_stress_averaged_over_directions_N_per_m": 2.8, "outer_atoms_move_out_from_slab_middle_A": [{"Hf": -0.05, "Zr": -0.04}, {"Zn": 0.02}]}, "structure": {"cell": {"a": 3.309, "c": 16.619}, "sites": [["Hf", "1a", 0, 0, 0], ["Zr", "2g", 0, 0, 0.1985], ["Zr", "2g", 0, 0, 0.3994], ["Zn", "1d", 0.5, 0.5, 0.5], ["Zn", "2h", 0.5, 0.5, 0.0965], ["Zn", "2h", 0.5, 0.5, 0.299]], "relaxed_in": "r²SCAN", "starting_structure": "a calculated one from the Alexandria database", "slab": {"atoms": 40, "thickness_A": 13.2, "surface_cell": {"a": 3.31, "b": 16.62, "gamma": 90.0}}}, "ground_state": {"method": "r²SCAN", "program": "dft", "energy_above_hull_meV_per_atom": 6, "magnetic_order": "none"}, "notes_on_the_results": {"notes": ["The cut breaks 29.1 Zr–Zn (2.87 to 2.89 Å), 9.1 Zn–Zn (3.31 Å), 7.3 Hf–Zn (2.84 Å), 7.3 Zr–Zr (3.31 Å) and 1.8 Hf–Hf (3.31 Å) bonds per nm², for the two new faces together."]}, "run_times": {"this_property": ["The learned potential PET-OMat, first guess at the structure, which DFT may not use (10 atoms): 7 s on 4 vCPUs (AMD EPYC).", "The learned potential PET-OMat, screening and relaxations of candidate slabs, 3 runs (at most 112 atoms): from 37 s (1 face) to 3.1 min (15 faces) on 16 vCPUs (AMD EPYC), summing to 4.7 min.", "r²SCAN relaxation in a fixed cell, 4 runs (cell with vacuum): from 11 s (10 atoms, 121 k-points, 4 steps) to 71 s (40 atoms, 33 k-points, 7 steps) on 16 vCPUs, summing to 2.4 min.", "r²SCAN single point, 2 runs (10 atoms, 289 k-points, cell with vacuum): 90 to 91 s each on 4 vCPUs (Intel Xeon).", "r²SCAN single point, 5 runs: from 7 s (10 atoms, 1,156 k-points) to 2.6 min (40 atoms, 68 k-points, cell with vacuum) on 16 vCPUs, summing to 4.7 min.", "Together these used 3.4 vCPU-hours.", "These runs were for 4 cuts of its faces together."]}}